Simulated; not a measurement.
{"formula": "Sr2Bi2O2Te3", "space_group": "C2/m", "property": "vacancy", "of": {"defect": "O vacancy", "charge": 0}, "method": {"name": "r²SCAN+rVV10 supercell, relaxed in a fixed cell", "program": "dft", "known_error": "In 25 pure metals the vacancy's energy was 0.3 eV from the measured one on average and up to 1.1 eV off, and O's in twelve oxides 0.8 eV and up to 1.9; no alloy or metallic compound was checked, and of magnetic compounds only two oxides, whose O vacancies were 0.3 and 0.9 eV too high."}, "notes": ["It is in a supercell of 72 atoms that repeats every 12.9 Å.", "In the compound the chemical potential of O is at most its element's, and wherever it is lower, the vacancy costs less by as much.", "Only the neutral defect was calculated, though in a crystal with a gap a charged one may cost less.", "The values leave out spin–orbit coupling.", "The remaining notes are on the crystal's structure and ground state.", "Without spin–orbit coupling, the gap in r²SCAN+rVV10 of a compound of Pb, Bi or Po can be far wider than the real one, as it is in PbTe and Bi₂Te₃.", "With spin–orbit coupling a gap in r²SCAN+rVV10 is usually too narrow, so it needn't be nearer the real one than the gap without."], "values": {"formation_energy_with_its_atom_put_in_its_element_eV": 3.89, "the_same_with_no_atom_moved_eV": 4.27, "element_as": "O₂ molecules", "change_of_net_moment_muB": 0.0}, "structure": {"cell": {"a": 14.221, "b": 4.276, "c": 9.644, "beta": 121.12}, "sites": [["Sr", "4i", 0.1212, 0, 0.4098], ["Bi", "4i", 0.3101, 0, 0.8599], ["O", "4i", 0.3119, 0, 0.6419], ["Te", "2a", 0, 0, 0], ["Te", "4i", 0.3726, 0, 0.2793]], "relaxed_in": "r²SCAN+rVV10", "starting_structure": "a calculated one, made by putting other elements into a structure from the Materials Project or the Crystallography Open Database and relaxing it with the learned potential PET-OMat"}, "ground_state": {"method": "r²SCAN+rVV10", "program": "dft", "energy_above_hull_meV_per_atom": 0, "magnetic_order": "none"}, "notes_on_the_results": {"notes": ["Relaxing moves the nearest atoms: 1 Bi by 0.23 Å inwards; 3 Sr by 0.17 Å outwards on average.", "The crystal's gap in r²SCAN+rVV10 is 1.05 eV, and the vacancy leaves no level deep in it, and no free electrons or holes. Its filled levels lie up to about 0.2 eV above the valence band, so any electrons that it frees lie there or lower.", "A learned potential (PET-OMat) gave DFT its first guess, and found no other low minimum by pushing the atoms around this vacancy."]}, "run_times": {"this_property": ["The learned potential PET-OMat, relaxations of a supercell with a vacancy (71 atoms, 1 defect position): 42 s on 16 vCPUs (AMD EPYC).", "r²SCAN+rVV10 relaxation in a fixed cell, 2 runs (4 k-points): 54 s (72 atoms, 5 steps) and 62 s (71 atoms, 6 steps) on 16 vCPUs (Intel Xeon).", "r²SCAN+rVV10 single point, 4 runs (71 atoms): from 20 s (4 k-points) to 43 s (4 k-points, spin-polarised) on 16 vCPUs (AMD EPYC), summing to 2.2 min.", "r²SCAN+rVV10 single point, 2 runs (9 atoms): 15 s (32 k-points) and 32 s (96 k-points) on 4 vCPUs (Intel Xeon).", "Together these used 80 vCPU-minutes.", "Its runs, timed or not, include those on the perfect crystal, but not any shared ones behind its element's energy."]}}